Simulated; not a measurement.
{"step": "Ir(MeCp)(chd)* + O* → Ir(chd)* + cyclo[C(CH3)(O)CHCHCHCH]*", "covered_by": "O*, 12 in the cell, or 7.4 a nm²", "abbreviations": {"MeCp": "methylcyclopentadienyl, C6H7", "chd": "1,3-cyclohexadiene, C6H8"}, "face": "Ir(111)", "about": "Part of a network of reactions for the thermal atomic layer deposition of Ir on itself. The slab was cut from the crystal at rev-vdW-DF2's lattice (a = 3.859 Å), and is 11.1 Å thick, with its lowest 67% of atoms held. In rev-vdW-DF2's tests of this slab with Cl, CO and an adatom, a finer k-mesh than the energies' moved an energy of adsorption by up to 0.02 eV (1.0%), a wider cell (where the site was the same) by 0.05 eV (2.3%), and more held layers by 0.06 eV (2.9%), where the percentages are of those energies' mean size.", "method": "Plane-wave PAW DFT in our DFT code. rev-vdW-DF2 made the structures and vibrations, from starts that learned potentials proposed, and r²SCAN+rVV10, optB88-vdW and RPBE are single points on those structures. optB88-vdW is close kin to rev-vdW-DF2, so their agreement shows little. RPBE has no dispersion, so it binds large fragments too weakly, to the slab and to each other. A star marks what is adsorbed. Energies are electronic, with no zero-point energy unless they say so. PET-MAD ran with D3 dispersion. The slab is Ir150, with its lowest 100 atoms held, in a cell of 1.61 nm² by 32.5 Å, with a dipole correction. Its k-mesh is 2×2 shifted for structures and 3×3 shifted for energies, which are extrapolated from a Gaussian smearing of 0.2 eV. Each energy had a search for lower electronic states. rev-vdW-DF2's also tested for a magnet, and the other methods have spin only where it found one. In a bond or a structure the slab's atoms are marked (s) and the layer's (l), and z is from the slab's highest atom under the layer alone. Atoms count as bonded within 1.22 times the sum of their covalent radii plus 0.1 Å, and hollows of different stacking aren't told apart. Wavenumbers are with the slab held still, so by the reduced mass the stretch of a bond to one of its atoms is too low, by up to about half where that atom is much the lighter. The layer is held still too, so the stretch of a heavy atom's bond to one of its light atoms can be several times too low. The layer's copies are spectators, and whatever the equation names is added to them. Every structure has that same count, which stay whole on the slab but are arranged anew, and its energy is taken against the layer alone, as its own search arranged it, which needn't be the lowest way. What is added can squeeze the spectators into the rest of a small cell, which can cost more than on a wide face at this coverage. Only a metal atom that is added, bare or in a complex, may bond to spectators, and not if one of its ligands is their like. Any other bond to one counts as another species, and so as another step. Whether such a layer would form, or last at a process's temperature, isn't tested here. Each reactant and product is at its lowest found, in a cell of its own with the whole layer. But Ir(MeCp)(chd)* was sought by landing the free molecule, so a lower form may lie behind a barrier. A path may pass through such a form, and the values still count from the given one.", "the_layer_alone_in_rev-vdW-DF2": {"copies_by_their_bonds": {"O to 3 Ir": 12}}, "search": "The learned potential PET-MAD began 64 scans, and refined the lowest. DFT tried 2 of its lowest paths, and a lower one may exist. Moves between sites, of the spectators too, are taken to be faster than the step.", "known_errors": ["Against 15 barriers of small molecules on Ru, Rh, Ir and NiAl, derived from measurements (three are those of functionals that match molecular beams, one of them RPBE), the mean absolute error was 0.41 eV (46% of the mean size) in rev-vdW-DF2, 0.50 (55%) in r²SCAN+rVV10, 0.35 (39%) in optB88-vdW and 0.16 (18%) in RPBE. On average rev-vdW-DF2 put the 7 from the gas 0.56 eV (77%) too low, the 5 splittings on the surface 0.29 eV (31%) too low and the 3 recombinations 0.28 eV (22%) too high. In rev-vdW-DF2, 29 differences between them of over 0.2 eV (0.87 on average) were 58% off, and 86% had the right sign. So rev-vdW-DF2 missed our pass mark (0.2 eV and 25%, with differences under 50% off and 85% right in sign). RPBE met it. Trends between faces are barely tested. No measured case had a halogen, a precursor or a large ligand, or was on Mo or a silicide.", "In all 26 whole reactions that were checked against tabulated enthalpies (of metal halides, carbonyls and RuO₄), all four methods put the way from the gaseous precursor to the film too far uphill, by a mean 1.6 to 1.9 eV a molecule (47% to 57% of the mean size). Their spread doesn't show this error, and how it's shared among the steps is unknown.", "That check is of clean faces. Among spectators only two values were checked, water's binding among O on Ru and CO's barrier to burning among O on Rh (with 0.44 of a layer, against the measured 0.5), and the mean absolute error was 0.18 eV (20% of the mean size) in rev-vdW-DF2, 0.33 (37%) in r²SCAN+rVV10, 0.18 (21%) in optB88-vdW and 0.27 (30%) in RPBE. These are too few for a pass.", "A lower arrangement may exist. A fragment that is no step's reactant has seldom had such a start.", "Of 161 random states and tops on covered faces, a search twice as long from another seed found one lower by over 0.1 eV for 29 (18%), by 1.12 eV at most, and only a higher one for 25. It found one for 1 of the 2 that had none.", "In 14 random cases with no spin in the narrower cells, VASP's r²SCAN+rVV10 gave the saddles' heights over their two ends within 0.008 eV of this program's on average (1.0% of their mean size), and 0.04 eV at worst."], "outcome": "On the lowest proposed path DFT couldn't converge this step's saddle, so the barrier is only an estimate, which may be too high or too low. The top is no stationary point: DFT relaxed it with its reacting coordinates held where PET-MAD's path was highest, and with springs on any other bond within the adsorbate that was about to part. Its distances from the slab were held too, as a first relaxation slid away from that point or was otherwise unsound. ", "in_rev-vdW-DF2": {"apart": {"Ir(MeCp)(chd)*": "C to 1 Ir", "O*": "O to 3 Ir"}, "at_the_top": {"bonds_to_the_slab_Å": {"O29–Ir(s)": [2.06, 2.07, 2.08]}, "own_bonds_Å": {"C2–C6": 1.49, "Ir1–C7": 2.12, "C6–C7": 1.45, "Ir1–C9": 2.27, "C7–C9": 1.44, "C9–C11": 1.45, "C6–C13": 1.42, "C11–C13": 1.39, "Ir1–C15": 2.15, "Ir1–C17": 2.13, "C15–C17": 1.42, "Ir1–C19": 2.11, "C17–C19": 1.45, "C19–C21": 1.51, "C21–C24": 1.54, "Ir1–C27": 2.08, "C15–C27": 1.45, "C24–C27": 1.51}, "bader_charge_e": -0.04, "bader_charges_e": {"Ir1": 0.54, "C2": 0.03, "C6": 0.01, "C7": -0.19, "C9": -0.13, "C11": -0.02, "C13": -0.03, "C15": -0.1, "C17": -0.08, "C19": -0.05, "C21": 0.06, "C24": 0.06, "C27": -0.04, "O29": -0.75}, "work_function_eV": {"the_layer_alone": 6.26, "with_it": 4.68}, "wavenumbers_cm-1": "26i 12 25 31 41 49 61 75 100 116 133 138 160 235 268 294 312 332 370 394 416 438 496 504 564 575 584 608 641 745 768 774 791 813 824 836 853 864 877 909 917 948 952 977 995 998 1003 1006 1023 1050 1053 1084 1116 1164 1185 1218 1240 1246 1277 1294 1314 1326 1351 1370 1390 1401 1406 1412 1423 1425 1441 1452 2919 2924 2931 2965 2965 2983 2991 3030 3041 3046 3071 3101 3107 3120 3128", "to_the_nearest_spectators_Å": ["H10–O(l) 2.33", "H5–O(l) 2.42", "H16–O(l) 2.48"]}}, "notes": ["Some of the clean face's values are from a cell of another width.", "The clean face's top is no saddle.", "The two faces' tops are bound in unlike ways, so their difference includes a change of path."], "doubts": ["Some of these results are doubtful; see the notes after them."], "notes_on_the_results": {"doubts": ["In rev-vdW-DF2 2 of 4 starts of Ir(MeCp)(chd)* didn't stay as they were. The lowest of those became IrH(cyclo[CCHCH2CH2CHCH])(MeCp)*, 0.31 eV below the given state, which may be short-lived."]}, "run_times": ["a search for a fragment's layers with the learned potential PET-MAD (179 atoms): 2,130 s on 16 vCPUs (AMD EPYC).", "anneals by molecular dynamics, and relaxations with a learned potential, and not DFT (162 atoms): 146 s on one shared H100.", "relaxations with a learned potential, and not DFT (162 atoms): 1 s on one shared H100.", "rev-vdW-DF2 relaxation of a slab in our DFT code, 4 runs (162 atoms): 179 to 242 s each on 16 vCPUs (AMD EPYC).", "a run of our DFT code that needed more memory, 3 runs (162 to 191 atoms): 199 to 570 s each on 16 vCPUs (AMD EPYC, Intel Xeon).", "rev-vdW-DF2 single point on a slab in our DFT code, with a search for lower electronic states, 2 runs (162 atoms): 723 to 805 s each on 32 vCPUs (AMD EPYC, Intel Xeon).", "a search for a fragment's poses with the learned potential PET-MAD (178 atoms): 1,003 s on 16 vCPUs (AMD EPYC).", "a search for a step's saddles with the learned potential PET-MAD, 2 runs (179 to 191 atoms): 8,807 to 10,918 s each on 16 vCPUs (AMD EPYC).", "a search for a fragment's poses among spectators with the learned potential PET-MAD (190 atoms): 1,055 s on 16 vCPUs (Intel Xeon).", "rev-vdW-DF2 search for a saddle and its ends in our DFT code, with the learned potential PET-MAD choosing the steps (191 atoms): 38,363 s on 16 vCPUs (Intel Xeon).", "r²SCAN+rVV10 single point on a slab in our DFT code, with a search for lower electronic states, 2 runs (162 to 191 atoms): 968 to 1,882 s each on 16 vCPUs (AMD EPYC, Intel Xeon).", "optB88-vdW single point on a slab in our DFT code, with a search for lower electronic states, 2 runs (162 to 191 atoms): 267 to 395 s each on 16 vCPUs (AMD EPYC, Intel Xeon).", "RPBE single point on a slab in our DFT code, with a search for lower electronic states, 2 runs (162 to 191 atoms): 201 to 406 s each on 16 vCPUs (AMD EPYC, Intel Xeon).", "rev-vdW-DF2 single point on a slab in our DFT code, with a search for lower electronic states (162 atoms): 91 s on 16 vCPUs (AMD EPYC).", "rev-vdW-DF2 relaxation of a held top in our DFT code, with the learned potential PET-MAD choosing the steps (191 atoms): 539 s on 16 vCPUs (AMD EPYC).", "a run of our DFT code that needed more memory (191 atoms): 1,364 s on 32 vCPUs (Intel Xeon).", "rev-vdW-DF2 single point on a slab in our DFT code, with a search for lower electronic states (191 atoms): 1,155 s on 60 vCPUs (AMD EPYC).", "rev-vdW-DF2 force constants of an adsorbate by finite differences in our DFT code, 5 runs (191 atoms): 2,271 to 7,241 s each on 16 vCPUs (AMD EPYC, Intel Xeon)."]}